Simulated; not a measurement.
{"formula": "C", "space_group": "R-3m", "property": "one free layer's structure and bands, and the energy to peel it off the crystal", "method": {"name": "r²SCAN+rVV10", "program": "dft", "known_error": "In our tests its exfoliation energies lay within the wide scatter of measurements for three crystals and 35% under the one measurement for a fourth, and of gapless layers only graphene has been compared, whose work function it put 0.3 eV too low."}, "notes": ["The layer's values leave out spin–orbit coupling.", "The shortest contact between the crystal's layers is C–C.", "The layer was relaxed with about 14 Å of vacuum between its images, keeping its symmetry, and wasn't tested for distortions or unstable vibrations. Its cell is converged to about 0.3% by its stress, with any steps made between relaxations in fixed cells.", "The space group and the ground state are the bulk crystal's, as are the sizes of the errors in the later notes, though their warnings about the method hold for the layer too."], "caution": "The crystal's structure or ground state is in some doubt; see the notes after the results.", "structure": {"free_layer": {"layer_group_in_its_standard_setting": "p6/mmm", "cell": {"a": 2.455, "b": 2.455, "gamma": 120.0}, "columns": ["element", "x", "y", "height_Å"], "atoms": [["C", 0.3333, 0.6667, 0.0], ["C", 0.6667, 0.3333, 0.0]], "relaxed_in": "r²SCAN+rVV10"}, "bulk_crystal": {"cell": {"a": 2.455, "c": 10.049}, "sites": [["C", "6c", 0, 0, 0.1667]], "relaxed_in": "r²SCAN+rVV10", "starting_structure": "a measured one from the Crystallography Open Database"}}, "values": {"exfoliation_energy_meV_per_Å2": 22.3, "exfoliation_energy_meV_per_atom": 58, "layer_band_gap_eV": 0.0, "layer_work_function_eV": 4.26, "layer_magnetic_order": "none", "layer_thickness_between_outermost_nuclei_Å": 0.0, "layer_strain_when_freed_percent": 0.0, "layer_spacing_in_the_crystal_Å": 3.35, "shortest_contact_between_layers_Å": 3.35}, "ground_state": {"method": "r²SCAN+rVV10", "program": "dft", "energy_above_hull_meV_per_atom": 0, "magnetic_order": "none"}, "notes_on_the_results": {"notes": ["The layer's bands touch or nearly do, so in this method any gap is under 0.05 eV.", "The remaining notes are on the crystal's structure and ground state.", "The ground state's bands, in r²SCAN+rVV10, touch or overlap only slightly, and that functional can close a real gap."]}, "run_times": {"this_property": ["r²SCAN+rVV10 single point, 3 runs (2 atoms): from 3 s (484 k-points, cell with vacuum) to 12 s (9,680 k-points) on 4 vCPUs, summing to 18 s.", "r²SCAN+rVV10 single point (2 atoms, 9,680 k-points): 10 s on 16 vCPUs (AMD EPYC).", "r²SCAN+rVV10 relaxation in a fixed cell (2 atoms, 484 k-points, cell with vacuum, 1 step): 6 s on 4 vCPUs (AMD EPYC).", "r²SCAN+rVV10 single point with band energies, 3 runs (2 atoms, 169 k-points, cell with vacuum): from 2 s (bands at 6 k-points) to 7 s (bands at 828 k-points) on 4 vCPUs (AMD EPYC), summing to 12 s.", "Together these used 5.1 vCPU-minutes."]}}